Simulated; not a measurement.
{"formula": "Y3Ga5O12", "space_group": "Ia-3d", "property": "the gap and the moments in a hybrid functional", "method": {"name": "a hybrid functional, starting from the crystal as relaxed in r²SCAN", "program": "dft", "settings": {"hybrid": "r2SCANh"}, "run_in": "r²SCANh", "as_run": ["The DFT code calculated the crystal as relaxed in r²SCAN, with no atom moved, in r²SCANh, which has 10% exact exchange at every range, with the rest of exchange and correlation from r²SCAN."], "in_general": "Bands and any moments are made self-consistent in the hybrid from the ground state's magnetic order, with atoms held and without spin–orbit coupling. The less a crystal screens, the more exact exchange it needs. In our tests against 125 nonmagnetic solids' measured gaps, HSE06 was mostly nearer where PBE0 gave under 5 eV, which averaged 0.5 too wide. PBE0 was nearer above. Beyond 6.5 eV both fell short. The DFT code gives the levels and the moments, and our own scripts find the band edges among them."}, "notes": ["The DFT code calculated the crystal as relaxed in r²SCAN, with no atom moved, in r²SCANh, which has 10% exact exchange at every range, with the rest of exchange and correlation from r²SCAN."], "values": {"band_gap_by_r²SCANh_in_eV": 5.15}, "structure": {"cell": {"a": 12.282}, "sites": [["Y", "24c", 0.125, 0, 0.25], ["Ga", "16a", 0, 0, 0], ["Ga", "24d", 0.375, 0, 0.25], ["O", "96h", 0.0276, 0.0552, 0.6499]], "relaxed_in": "r²SCAN", "starting_structure": "a measured one from the Crystallography Open Database"}, "notes_on_the_results": {"notes": ["Band gap (r²SCANh): 5.15 eV, direct, at Γ. r²SCAN's own gap is 4.27 eV, and direct."]}, "run_times": {"this_calculation": ["r²SCANh single point with band energies (80 atoms, 2×2×2 k-mesh, bands at 1 k-point): 2.0 min on 32 vCPUs (AMD EPYC)."]}}